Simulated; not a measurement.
{"step": "SiHN(C(CH3)(NCH3))(CH3)* → Me-amd* + SiH*", "abbreviations": {"Me-amd": "N,N'-dimethylacetamidinate, C4H9N2"}, "face": "IrSi(011)", "about": "Part of a network of reactions for the thermal atomic layer deposition of IrSi on itself. The slab was cut from the crystal at rev-vdW-DF2's lattice (a = 5.556, b = 3.295, c = 6.265 Å), and is 7.4 Å thick, with its lowest 50% of atoms held and Si outermost. In rev-vdW-DF2 it had the lowest surface energy, by only 1 to 3%, of 38 endings of 9 low-index faces that aren't polar, each in its smallest cell, at chemical potentials midway between those of the film's equilibria with its two neighbouring solids. In rev-vdW-DF2's tests of this slab with Cl, CO and an adatom, a finer k-mesh than the energies' moved an energy of adsorption by up to 0.03 eV (1.6%), and more held layers by 0.07 eV (4.1%), where the percentages are of those energies' mean size.", "method": "Plane-wave PAW DFT in our DFT code. rev-vdW-DF2 made the structures and vibrations, from starts that learned potentials proposed, and r²SCAN+rVV10, optB88-vdW and RPBE are single points on those structures. optB88-vdW is close kin to rev-vdW-DF2, so their agreement shows little, and RPBE has no dispersion, so it binds large fragments too weakly. A star marks what is adsorbed. Each fragment is alone in its cell on a clean face, where a film that grows is crowded and rough. Energies are electronic, with no zero-point energy unless they say so. The slab is Ir48Si48, with its lowest 48 atoms held, in a cell of 1.57 nm² by 25 Å, with a dipole correction. Its k-mesh is 2×2 shifted for structures and 2×2 shifted for energies, which are extrapolated from a Gaussian smearing of 0.2 eV. Each energy had a search for lower electronic states. rev-vdW-DF2's also tested for a magnet, and the other methods have spin only where it found one. Wavenumbers are with the slab held still, so by the reduced mass the stretch of a bond to one of its atoms is too low, by up to about half where that atom is much the lighter. Reactants and products are each at their lowest found, and apart, from runs that aren't among those timed here. Atoms count as bonded within 1.22 times the sum of their covalent radii plus 0.1 Å, and hollows of different stacking aren't told apart.", "search": "The learned potential PET-MAD began 18 scans and 40 guesses with the bonds half made, and refined the lowest, which it also tried at 24 other places. Another learned potential climbed from 32 copies of the lowest tops. DFT tried 4 of the lowest paths, and a lower one may exist. Moves between sites and conformers are taken to be faster than the step. One calculator jumped between all these structures, which is the likely cause of any warning on its trajectory's energy.", "known_errors": ["Against 15 barriers of small molecules on Ru, Rh, Ir and NiAl, derived from measurements (three are those of functionals that match molecular beams, one of them RPBE), the mean absolute error was 0.41 eV (46% of the mean size) in rev-vdW-DF2, 0.50 (55%) in r²SCAN+rVV10, 0.35 (39%) in optB88-vdW and 0.16 (18%) in RPBE. On average rev-vdW-DF2 put the 7 from the gas 0.56 eV (77%) too low, the 5 splittings on the surface 0.29 eV (31%) too low and the 3 recombinations 0.28 eV (22%) too high. In rev-vdW-DF2, 29 differences between them of over 0.2 eV (0.87 on average) were 58% off, and 86% had the right sign. So rev-vdW-DF2 missed our pass mark (0.2 eV and 25%, with differences under 50% off and 85% right in sign). RPBE met it. Trends between faces are barely tested. No measured case had a halogen, a precursor or a large ligand, or was on Mo or a silicide.", "A random 162 steps were searched again on PET-MAD alone, about three times as hard and from another seed. In rev-vdW-DF2 its top was over 0.1 eV lower (about 14% of a typical barrier) in 24, and that much higher in 11. Only 10 of the lower ones were converged saddles that lead to the products, and those were at most 0.5 eV lower.", "As a test of the program alone, VASP made r²SCAN+rVV10 single points on the same structures for 1099 steps of smaller fragments without spin. Its barriers differed from our DFT code's by a mean 0.004 eV (0.6% of their mean size), and by at most 0.03."], "outcome": "The top is a saddle that was converged on DFT's forces, with a negative curvature along its mode. DFT relaxations from its two sides gave the structures before and after it. Those could stop at 0.05 eV/Å, so either may be a shelf and no true minimum.", "top_above_the_reactants_eV": {"rev-vdW-DF2": 0.8, "r²SCAN+rVV10": 0.9, "optB88-vdW": 0.88, "RPBE": 0.82, "range": "0.10 eV, 12% of their mean size (0.10 eV without RPBE)"}, "reaction_energy_eV": {"rev-vdW-DF2": 0.41, "r²SCAN+rVV10": 0.44, "optB88-vdW": 0.44, "RPBE": 0.16, "range": "0.28 eV, 77% of their mean size (0.03 eV without RPBE)", "signs": "agree"}, "rates": {"about": "By transition-state theory, at kT/h over the highest in free energy of the top and the two sides, with no tunnelling, diffusion or count of equivalent paths. Where two fragments meet, a constant is per site, and is to be multiplied by both coverages. The adsorbate's atoms vibrate harmonically on a rigid slab, with imaginary modes and those under 50 cm⁻¹ raised to that, which understates the entropy of what is loosely bound.", "°C": [200, 300, 400], "forward": {"rev-vdW-DF2_zero_point_change_to_the_top_eV": -0.04, "rev-vdW-DF2_prefactor_over_the_top_at_300_°C_per_s": "1.5e+12", "log10_rate_constant_per_s": {"rev-vdW-DF2": [4.1, 5.5, 6.5], "r²SCAN+rVV10": [3.0, 4.6, 5.7], "optB88-vdW": [3.2, 4.8, 5.9], "RPBE": [3.9, 5.3, 6.4], "range": [1.1, 0.9, 0.8], "range_without_RPBE": [1.1, 0.9, 0.8]}}, "backward": {"rev-vdW-DF2_zero_point_change_to_the_top_eV": 0.0, "rev-vdW-DF2_prefactor_over_the_top_at_300_°C_per_s": "1.3e+12", "log10_rate_constant_per_s": {"rev-vdW-DF2": [8.0, 8.7, 9.2], "r²SCAN+rVV10": [7.3, 8.1, 8.7], "optB88-vdW": [7.5, 8.3, 8.8], "RPBE": [5.2, 6.4, 7.2], "range": [2.8, 2.3, 2.0], "range_without_RPBE": [0.7, 0.6, 0.5]}}}, "in_rev-vdW-DF2": {"apart": {"SiHN(C(CH3)(NCH3))(CH3)*": "N to 1 Si; Si to 2 Ir", "Me-amd*": "N to 1 Si (×2)", "SiH*": "Si to 4 Ir and 2 Si"}, "along_the_path": {"before": {"eV_against_the_top_on_the_structures_mesh": -0.15, "parting_N11–Si16_Å": 1.88, "bonded": "N to 1 Si; Si to 2 Ir and 1 Si"}, "top": {"eV_against_the_top_on_the_structures_mesh": 0.0, "parting_N11–Si16_Å": 2.11, "bonded": "N to 1 Si (×2); Si to 2 Ir and 2 Si"}, "after": {"eV_against_the_top_on_the_structures_mesh": -0.44, "parting_N11–Si16_Å": 3.26, "bonded": "N to 1 Si (×2); Si to 3 Ir and 2 Si"}}, "at_the_top": {"bonds_to_the_slab_Å": {"N5–Si(s)": [1.88], "N11–Si(s)": [2.08], "Si16–Ir(s)": [2.33, 2.39], "Si16–Si(s)": [2.63, 2.88]}, "own_bonds_Å": {"C1–N5": 1.48, "N5–C6": 1.34, "C6–C7": 1.5, "C6–N11": 1.39, "N11–C12": 1.49, "N11–Si16": 2.11, "Si16–H17": 1.5}, "bader_charge_e": 0.18, "bader_charges_e": {"C1": 0.3, "N5": -1.34, "C6": 0.93, "C7": 0.02, "N11": -1.34, "C12": 0.28, "Si16": 1.66}, "work_function_eV": {"clean": 4.95, "with_it": 3.67}, "d_band_centre_of_the_bonded_atoms_when_clean_eV": -2.11, "largest_move_of_a_slab_atom_Å": 0.23, "wavenumbers_cm-1": "49 50 88 117 132 163 216 237 250 257 293 297 337 370 383 461 499 513 565 601 697 797 936 998 1011 1085 1092 1097 1111 1141 1269 1353 1362 1405 1411 1421 1437 1444 1452 1465 1472 2056 2932 2939 2947 2997 3014 3024 3024 3035 3073", "structure_Å": "C1 0.00 0.00 2.81; H2 -0.86 -0.35 2.22; H3 0.63 -0.88 3.04; H4 -0.37 0.45 3.74; N5 0.72 0.99 1.99; C6 1.57 1.82 2.62; C7 1.94 1.52 4.04; H8 1.31 2.07 4.76; H9 1.84 0.45 4.26; H10 2.98 1.80 4.23; N11 2.12 2.95 2.02; C12 2.90 3.83 2.93; H13 3.86 3.37 3.20; H14 2.33 4.08 3.83; H15 3.12 4.75 2.38; Si16 0.71 4.14 0.98; H17 -0.10 4.39 2.22; Si(s) 0.46 0.71 0.15; Si(s) 2.96 3.08 0.12; Si(s) -0.02 5.15 -1.61; Ir(s) 0.60 2.85 -0.95; Ir(s) 2.17 5.40 -0.43"}}, "doubts": ["Some of these results are doubtful; see the notes after them."], "notes_on_the_results": {"doubts": ["On a rigid slab the saddle has no imaginary mode, so its lowest one is left out of the rates."]}, "run_times": ["a search for a fragment's poses with the learned potential PET-MAD (113 atoms): 1,235 s on 16 vCPUs (Intel Xeon).", "a search for a step's saddles with the learned potential PET-MAD (113 atoms): 1,432 s on 16 vCPUs (Intel Xeon).", "rev-vdW-DF2 search for a saddle and its ends in our DFT code, with the learned potential PET-MAD choosing the steps, 2 runs (113 atoms): 1,090 to 4,124 s each on 16 vCPUs (Intel Xeon).", "rev-vdW-DF2 relaxation of a slab in our DFT code (96 atoms): 55 s on 16 vCPUs (AMD EPYC).", "rev-vdW-DF2 single point on a slab in our DFT code, with a search for lower electronic states, 3 runs (96 to 113 atoms): 29 to 927 s each on 16 vCPUs (AMD EPYC, Intel Xeon).", "r²SCAN+rVV10 single point on a slab in our DFT code, with a search for lower electronic states, 2 runs (96 to 113 atoms): 116 to 193 s each on 16 vCPUs (AMD EPYC).", "optB88-vdW single point on a slab in our DFT code, with a search for lower electronic states, 2 runs (96 to 113 atoms): 31 to 35 s each on 16 vCPUs (AMD EPYC).", "RPBE single point on a slab in our DFT code, with a search for lower electronic states, 2 runs (96 to 113 atoms): 21 to 77 s each on 16 vCPUs (AMD EPYC, Intel Xeon).", "searches for saddles and their ends with a learned potential, and not DFT (113 atoms): 10 s on one shared H100.", "rev-vdW-DF2 force constants of an adsorbate by finite differences in our DFT code, 3 runs (113 atoms): 807 to 1,166 s each on 16 vCPUs (AMD EPYC, Intel Xeon)."]}